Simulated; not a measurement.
{"formula": "InSnSe2", "space_group": "R-3m", "property": "Mössbauer parameters", "of": {"nucleus": "119Sn"}, "method": {"name": "r²SCAN+rVV10", "program": "dft", "known_error": "In our tests its isomer shifts missed 27 measured ones by 0.12 mm/s on average, and its splittings were typically a quarter off, and too large for tin(II)."}, "notes": ["The parameters are for atoms at rest. Velocities are for the γ ray of 23.87 keV. The splitting has the sign of eQVzz, for the excited level's tabulated quadrupole moment Q of −132 mb (Stone, IAEA, INDC(NDS)-0833, 2021).", "The isomer shift is against CaSnO₃ or SnO₂, from the density at the nucleus by a straight line that is fitted to the measured shifts of 27 sites. How well it ranks similar crystals hasn't been tested.", "Spin–orbit coupling is left out, which can move the gradients at and beside In and Sn. In our tests it moved some heavy elements' by next to nothing, and Bi's in Bi₂Se₃ by over half."], "values": {"sites": {"Sn": {"isomer_shift_mm_per_s": 3.55, "quadrupole_splitting_mm_per_s": 0.04, "Vzz_1e21_V_per_m2": -0.5, "asymmetry": 0, "Vzz_axis": "along c"}}}, "structure": {"cell": {"a": 4.161, "c": 20.591}, "sites": [["In", "3a", 0, 0, 0], ["Sn", "3b", 0, 0, 0.5], ["Se", "6c", 0, 0, 0.2513]], "relaxed_in": "r²SCAN+rVV10", "starting_structure": "a calculated one from the Alexandria database"}, "ground_state": {"method": "r²SCAN+rVV10", "program": "dft", "energy_above_hull_meV_per_atom": 93, "magnetic_order": "none"}, "notes_on_the_results": {"notes": ["At Sn, a coarser mesh of k-points changes the quadrupole splitting by 0.01 mm/s.", "By Löwdin's projections, Sn's valence shell holds 1.84 s and 1.79 p electrons, of which the p orbital along the axis of Vzz holds 0.59 electrons, and the two across it 0.60 each on average. These counts move charge from anions to cations, so they compare only between sites with like neighbours, and to about 0.03 electron. In our tests an imbalance of under 0.2 electron followed the gradient poorly. In a few test crystals an s electron was worth about +3.6 mm/s of shift, and a p electron −0.4."]}, "run_times": {"this_property": ["r²SCAN+rVV10 single point with electric field gradients, 2 runs (4 atoms): 12 s (4,000 k-points) and 30 s (10,976 k-points) on 16 vCPUs (Intel Xeon).", "r²SCAN+rVV10 single point (4 atoms, 2,048 k-points): 43 s on 4 vCPUs (Intel Xeon).", "Together these used 14 vCPU-minutes."]}}